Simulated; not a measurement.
{"formula": "Tb3CuSnS7", "space_group": "P6_3", "property": "point defect", "of": {"defect": "interstitial H"}, "method": {"name": "HSE06 supercell at one k-point, with the atoms held where r²SCAN left them after a search in PBEsol, and corrected for its size", "program": "VASP 6.6.1, with our DFT code for the band gap and the permittivities, and pydefect 0.10.1 for the correction"}, "notes": ["Charges from +1 to −1 were calculated, in a supercell of 48 atoms whose images lie 9.8 Å apart. There, at one mean-value k-point, away from Γ, VASP relaxed twelve defect structures with PBEsol, and then, with r²SCAN, the best at each charge that the defect held. A relaxation stops, often at its first step in the second functional, once it is predicted to gain under 4 meV more in the first or 8 meV in the second, and that gain is counted. One that runs out of steps may have up to 50 meV left. The size correction (after Kumagai and Oba) uses a static permittivity of 14.5 to 15.6 by axis.", "Only its likeliest places were calculated, so a lower one may have been missed. Only the nearest neighbours are listed, so longer bonds may be left out.", "The remaining notes are on the crystal's structure and ground state.", "Tb is calculated as trivalent, with its 4f electrons held in the core, so their moment and levels are left out. Its PAW file is pslibrary's, regenerated with an added f projector that was set by agreement with VASP.", "r²SCAN puts Cu's and Ag's filled d levels too high, so such a compound's gap is typically 0.6 to 1.1 eV too narrow, and can close.", "The ground state's values with spin–orbit coupling are our DFT code's without it, plus the changes that VASP finds in r²SCAN, since our DFT code can't add it with our PAW files that hold 4f electrons in the core."], "caution": "Some of these results are doubtful; see the notes after them.", "values": {"host_band_gap_eV": 2.56, "stable_charges": [1, -1], "transition_levels": [{"charges": "+1/-1", "above_valence_band_eV": 1.9, "below_conduction_band_eV": 0.66}]}, "structure": {"cell": {"a": 9.756, "c": 6.251}, "sites": [["Tb", "6c", 0.1522, 0.3601, 0], ["Cu", "2a", 0, 0, 0.1122], ["Sn", "2b", "1/3", "2/3", 0.4342], ["S", "2b", "1/3", "2/3", 0.815], ["S", "6c", 0.0829, 0.5615, 0.2555], ["S", "6c", 0.1152, 0.2604, 0.5802]], "relaxed_in": "r²SCAN", "starting_structure": "a calculated one from the Materials Project"}, "ground_state": {"method": "r²SCAN", "program": "our DFT code", "energy_above_hull_meV_per_atom": 1, "magnetic_order_without_4f_moments": "none"}, "notes_on_the_results": {"notes": ["VASP then ran HSE06 on four of the defect's structures and on the perfect cell, with the atoms held. Those are the states that were stable in r²SCAN or might become so, and the hybrid hasn't tested any other charge. The valence-band top is the perfect cell's highest level, moved by r²SCAN's step from its k-point to the true top, and the gap of 2.6 eV is HSE06's by our DFT code. These values leave out spin–orbit coupling, which hardly changes the ground state's gap. The 4f electrons of Tb are held in the core, so any band edge, level or trapping that they would bring is left out.", "As the Fermi level rises through the gap, the defect's charge goes from +1 to −1. (+1/−1) lies 1.90 eV above the valence-band top and 0.66 eV below the conduction-band bottom. It takes more than one electron at once (negative U), and there the charge 0 lies 0.11 eV higher.", "Counting from the valence-band top, the study from r²SCAN's energies, in the same gap, has (+1/0) at 1.82 eV; (0/−1) at 1.92 eV. That study's energy at a charge of 0 isn't plain r²SCAN's, whose self-interaction tends to spread a carrier. The trapped electron's energy is taken from its orbital, as calculated in the same structure without that carrier. Not all of that study's levels are settled.", "At a charge of +1, it has 1 S at 1.35 Å. At a charge of −1, it has 1 S at 1.38 Å.", "With self-interaction taken out, the study in r²SCAN traps an electron 0.75 eV from the conduction-band bottom, at a charge of 0. Methods can differ by half an eV or more on such a carrier, even on one structure.", "HSE06 often makes so wide a gap too narrow, by a few tenths of an eV or, in the widest, by over 2 eV, so levels may lie further from one edge or both than is given, and one just inside the true gap may be missed."], "on_the_method": {"known_error": "This sort of defect wasn't checked systematically, but donors' levels deeper than 0.1 eV were 0.3 eV from measured ones on average, and anion vacancies' 0.5 eV."}}, "run_times": {"this_property": ["Our DFT code, r²SCAN single point (24 atoms, 36 k-points): 23 s on 4 vCPUs (AMD EPYC).", "Our DFT code, HSE06 single point with band energies (24 atoms, 36 k-points, bands at 1 k-point): 4.8 min on 16 vCPUs (AMD EPYC).", "Our DFT code, r²SCAN single point with band energies (24 atoms, 45 k-points, bands at 4 k-points): 35 s on 4 vCPUs (AMD EPYC).", "Our DFT code, r²SCAN DFPT Γ-point phonons, permittivity and Born charges with their ground state (24 atoms, 45 k-points, 288-point k-mesh for the field's response in a reduced basis): 32 min on 16 vCPUs (AMD EPYC).", "pydefect, finite-size charge corrections, 19 runs: 2 s each on 4 vCPUs (Intel Xeon), summing to 38 s.", "Its runs, timed or not, include those on the perfect crystal, and the semilocal search for the defect's structures."]}}